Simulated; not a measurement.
{"material": "amorphous SiO₂/largely crystalline HfO₂ with an oxide layer of 75% Ac and 25% Eu", "family": "dipole layers between amorphous silica and largely crystalline hafnia", "design": {"dopant": "Eu", "codopant": "Ac", "share": 75}, "added_cations_1e14_per_cm2": {"Ac": 5.44, "Eu": 1.81}, "method": "Learned potentials made this structure. NEP89 quenched the two films, and PET-MAD relaxed them, and then, with every mass set to 25 u, melted the middle of the stack at 5000 K, held it at 3200 K for 4.5 ps, cooled it to 1400 K in 9 ps and then to 100 K, and relaxed it. r²SCAN in VASP at 420 eV (PAW, Γ point, dipole correction) then relaxed it for up to 12 steps, towards 0.12 eV/Å. Atoms tagged 0 stayed where the potentials put them, and those tagged 2 moved as one body. A threshold shift is the vacuum step of a blank, which is the same stack with a layer of HfO₂, less this stack's. The learned potential is poor for open 4f shells, so it melted Y in place of Eu, and only the DFT relaxation tells the two apart. There Eu is trivalent, with its 4f electrons held in the core, so their levels are left out of the gap. Our DFT code has no PAW file of Eu, Gd or Yb with 4f in the core, so VASP calculated these cells. The undoped ones are our DFT code's.", "check_against_measurements": "This method missed its check: for six elements, differences between mean shifts were 0.32 V off, where 0.25 was allowed and predicting no change gives 0.44. That supports a large change's direction, and not its size. The other quantities are unchecked. No measured shift was compared for Ac. No measured shift was compared for Eu.", "limits": "There is no silicon channel, gate metal or fixed charge, and the layer was put at the interface by hand. The potentials have no explicit long-range electrostatics. PET-MAD's energies favour large dipoles more than r²SCAN's do, so it probably exaggerates differences between layers. The slab's free faces can set its gap. The melt's height is fixed by an assumed volume for each oxide, which the added thickness mostly repeats.", "note": "This is one small glass. Its step scatters from glass to glass by 0.6 to 1.2 V, depending on the layer, so only the mean of many is a prediction. A state's shares are of its weight inside VASP's PAW spheres, and another division would give other shares.", "zero_of_the_shifts": "The blank only adds HfO₂ to HfO₂, which should shift nothing, yet its vacuum step lies 0.26 ± 0.05 V from that of the stack with no layer, for an unknown cause. So the zero of these shifts is unsure by about that much, and those from the blank were mostly more negative than the measured ones.", "threshold_shift_of_all_cells_V": {"mean": -0.591, "standard_error": 0.068, "cells": 127, "mean_from_the_stack_with_no_layer": -0.326}, "r2SCAN": {"vacuum_step_hafnia_less_silica_eV": -0.381, "slab_gap_eV": 3.848, "highest_filled_state_shares": {"O": 0.91, "Si": 0.0, "Hf": 0.03, "Ac": 0.02, "Eu": 0.04}, "lowest_empty_state_shares": {"O": 0.36, "Si": 0.33, "Hf": 0.29, "Ac": 0.01, "Eu": 0.01}, "threshold_shift_V": -0.885, "largest_force_left_eV_per_angstrom": 0.174, "dopants": {"Ac": {"effective_coordination_number": 5.95, "oxygen_bond_angstrom": 2.568, "share_of_its_oxygens_on_Si": 0.38, "share_of_its_oxygens_on_Hf": 0.59}, "Eu": {"effective_coordination_number": 5.18, "oxygen_bond_angstrom": 2.298, "share_of_its_oxygens_on_Si": 0.5, "share_of_its_oxygens_on_Hf": 0.4}}, "Si_O_Si_bridges": 43, "oxygens_on_one_Si": 10, "O_O_bonds": 0}, "structure_from_the_learned_potentials": {"cell_angstrom": [10.5, 10.5, 30.0], "elements": "O O Si O O O O O O Si Si O Si Si Si O O O Si O O O Si O O O Si Si O O Si O O O Si O Si O O Si O O O O O Si O Si O Si Si O O Si Si Si O O O O O Si O O O O Si Si O O O O Hf O O Hf Hf O O Hf O O O Hf O O O O O O O O O Hf O O O Hf Hf O O Hf O Hf O O Hf O Hf O Hf O O O Hf O Hf Hf O O O O O Hf Hf O Hf Hf Hf Hf O O O O O O Hf O O O O Hf O O O Ac Ac Ac O O Eu O O O Eu O O O O Ac Ac Ac O O", "tags": "01111011100000101111101111100001011011100010001001100011011011101101010121122121111122211211222211222111122221212111122222112112111111221122222211111111111111111111", "positions_angstrom": [[4.499, 5.243, 8.239], [2.067, 2.516, 9.816], [6.154, 4.499, 12.038], [10.424, 8.987, 14.321], [7.813, 8.709, 14.487], [5.368, 9.921, 8.069], [5.684, 4.218, 16.899], [9.707, 0.061, 10.054], [9.377, 5.434, 11.186], [0.792, 3.009, 8.889], [7.914, 2.068, 6.615], [8.447, 5.785, 8.748], [2.76, 0.124, 5.875], [0.438, 2.083, 6.104], [8.674, 6.48, 10.182], [2.792, 8.955, 5.461], [2.161, 5.449, 13.072], [9.544, 7.855, 9.954], [9.037, 5.293, 12.801], [7.349, 7.068, 11.015], [2.809, 8.626, 12.476], [0.823, 3.657, 5.72], [6.24, 8.2, 10.567], [6.136, 1.17, 10.085], [8.955, 9.214, 12.148], [8.425, 1.652, 11.632], [2.218, 1.902, 11.314], [3.788, 9.513, 8.262], [1.086, 4.467, 8.171], [6.609, 2.054, 5.61], [2.963, 7.455, 6.292], [5.232, 7.302, 9.658], [4.731, 3.863, 5.985], [6.166, 2.885, 12.016], [4.753, 5.735, 9.738], [4.02, 1.155, 5.456], [3.243, 4.766, 12.161], [9.463, 6.827, 13.343], [7.327, 9.318, 10.035], [8.201, 5.135, 7.291], [9.337, 1.757, 5.862], [6.716, 5.608, 6.722], [7.409, 5.089, 12.827], [8.079, 3.522, 7.319], [2.84, 0.066, 7.494], [6.01, 0.874, 8.484], [5.959, 4.912, 10.476], [5.057, 2.26, 6.142], [9.622, 5.495, 6.521], [9.823, 1.504, 10.812], [6.779, 1.447, 11.556], [3.342, 8.028, 7.769], [1.396, 0.926, 5.414], [5.08, 5.308, 6.71], [3.572, 9.524, 11.399], [7.208, 3.982, 16.201], [7.493, 1.018, 7.806], [2.901, 3.126, 12.171], [4.76, 4.838, 12.836], [1.676, 6.366, 6.309], [3.44, 5.431, 10.671], [9.092, 8.427, 13.575], [9.972, 2.776, 9.811], [4.261, 6.503, 5.911], [3.33, 9.493, 9.816], [7.82, 5.449, 16.018], [0.707, 5.04, 6.658], [8.908, 9.236, 10.525], [0.707, 1.94, 7.687], [9.832, 4.161, 13.554], [5.08, 1.998, 7.755], [6.392, 0.536, 12.811], [9.102, 4.854, 23.047], [2.126, 2.247, 20.239], [6.932, 6.168, 18.53], [3.851, 2.267, 24.152], [7.351, 2.268, 24.154], [4.068, 9.797, 18.422], [5.6, 6.216, 24.527], [3.844, 8.886, 20.161], [2.227, 10.132, 20.88], [2.28, 7.517, 20.574], [3.392, 0.116, 14.865], [8.936, 1.518, 18.21], [0.347, 8.99, 22.771], [9.103, 3.412, 24.576], [3.85, 8.989, 22.768], [3.459, 5.54, 16.695], [10.07, 2.634, 19.666], [3.854, 6.268, 22.568], [3.906, 7.075, 18.723], [8.23, 2.987, 17.079], [7.345, 8.988, 22.769], [9.095, 10.102, 23.054], [7.348, 6.27, 22.568], [9.096, 0.968, 24.526], [1.941, 4.984, 20.979], [0.105, 6.786, 20.538], [5.598, 10.106, 23.057], [7.355, 3.739, 22.76], [2.1, 3.409, 24.57], [1.166, 3.827, 19.393], [7.19, 1.013, 19.145], [3.608, 3.561, 17.17], [8.696, 7.817, 20.24], [0.351, 6.27, 22.567], [5.603, 4.856, 23.045], [5.599, 0.971, 24.533], [0.347, 7.513, 24.157], [9.145, 5.372, 20.885], [3.849, 7.514, 24.157], [0.399, 8.221, 17.326], [9.095, 8.658, 24.581], [5.57, 4.883, 20.908], [0.641, 0.841, 20.384], [5.481, 10.211, 20.877], [7.195, 6.31, 20.459], [0.349, 2.266, 24.15], [2.098, 6.214, 24.523], [3.853, 3.738, 22.758], [2.099, 0.967, 24.524], [0.347, 1.019, 22.567], [5.516, 7.579, 20.667], [7.414, 9.652, 20.277], [7.345, 7.513, 24.158], [0.659, 5.863, 18.844], [1.713, 6.76, 17.07], [2.098, 10.101, 23.052], [5.259, 6.255, 17.391], [3.722, 5.921, 20.414], [6.906, 9.091, 18.464], [3.559, 4.282, 19.157], [2.584, 7.976, 15.597], [8.665, 0.097, 16.852], [3.856, 1.019, 22.569], [2.098, 8.657, 24.579], [5.742, 0.177, 17.73], [0.679, 1.492, 11.752], [7.346, 1.019, 22.57], [0.351, 3.739, 22.756], [5.596, 8.66, 24.586], [2.102, 4.853, 23.045], [9.099, 6.216, 24.525], [5.601, 3.414, 24.572], [0.299, 0.501, 18.468], [1.35, 10.302, 16.253], [4.676, 1.967, 14.154], [4.878, 8.87, 14.489], [9.214, 10.396, 20.843], [6.87, 3.004, 14.926], [1.44, 7.324, 13.867], [0.759, 5.914, 15.622], [3.261, 0.666, 11.682], [5.971, 0.24, 15.787], [0.86, 3.713, 15.121], [5.812, 7.667, 16.245], [0.097, 1.674, 15.302], [5.185, 8.975, 11.582], [3.004, 3.114, 15.312], [8.396, 7.746, 16.855], [4.538, 2.266, 20.423], [8.369, 1.021, 14.696], [1.546, 3.497, 17.466], [4.59, 1.902, 17.962]]}, "structure_after_r2SCAN": {"cell_angstrom": [10.5, 10.5, 30.0], "elements": "O O Si O O O O O O Si Si O Si Si Si O O O Si O O O Si O O O Si Si O O Si O O O Si O Si O O Si O O O O O Si O Si O Si Si O O Si Si Si O O O O O Si O O O O Si Si O O O O Hf O O Hf Hf O O Hf O O O Hf O O O O O O O O O Hf O O O Hf Hf O O Hf O Hf O O Hf O Hf O Hf O O O Hf O Hf Hf O O O O O Hf Hf O Hf Hf Hf Hf O O O O O O Hf O O O O Hf O O O Ac Ac Ac O O Eu O O O Eu O O O O Ac Ac Ac O O", "tags": "01111011100000101111101111100001011011100010001001100011011011101101010121122121111122211211222211222111122221212111122222112112111111221122222211111111111111111111", "positions_angstrom": [[4.499, 5.243, 8.239], [2.081, 2.553, 9.788], [6.165, 4.635, 12.012], [10.422, 9.279, 14.207], [7.821, 9.025, 14.413], [5.368, 9.921, 8.069], [5.785, 4.696, 16.825], [9.745, 0.14, 9.942], [9.403, 5.593, 11.203], [0.792, 3.009, 8.889], [7.914, 2.068, 6.615], [8.447, 5.785, 8.748], [2.76, 0.124, 5.875], [0.438, 2.083, 6.104], [8.701, 6.566, 10.136], [2.792, 8.955, 5.461], [2.142, 5.578, 13.094], [9.571, 7.927, 9.821], [9.013, 5.52, 12.822], [7.364, 7.185, 10.909], [2.951, 8.783, 12.468], [0.823, 3.657, 5.72], [6.272, 8.303, 10.434], [6.125, 1.216, 10.073], [8.933, 9.32, 12.004], [8.432, 1.668, 11.588], [2.237, 1.988, 11.306], [3.788, 9.513, 8.262], [1.086, 4.467, 8.171], [6.609, 2.054, 5.61], [2.963, 7.455, 6.292], [5.223, 7.387, 9.578], [4.731, 3.863, 5.985], [6.265, 3.03, 11.946], [4.728, 5.826, 9.72], [4.02, 1.155, 5.456], [3.209, 4.892, 12.156], [9.425, 7.06, 13.326], [7.365, 9.383, 9.835], [8.201, 5.135, 7.291], [9.337, 1.757, 5.862], [6.716, 5.608, 6.722], [7.378, 5.326, 12.779], [8.079, 3.522, 7.319], [2.84, 0.066, 7.494], [6.01, 0.874, 8.484], [5.945, 5.042, 10.455], [5.057, 2.26, 6.142], [9.622, 5.495, 6.521], [9.834, 1.538, 10.786], [6.774, 1.538, 11.543], [3.342, 8.028, 7.769], [1.396, 0.926, 5.414], [5.08, 5.308, 6.71], [3.658, 9.663, 11.355], [7.293, 4.397, 16.118], [7.493, 1.018, 7.806], [2.848, 3.257, 12.145], [4.745, 4.912, 12.796], [1.676, 6.366, 6.309], [3.411, 5.561, 10.66], [9.083, 8.677, 13.503], [9.968, 2.83, 9.799], [4.261, 6.503, 5.911], [3.312, 9.534, 9.795], [7.966, 5.831, 15.907], [0.707, 5.04, 6.658], [8.93, 9.313, 10.386], [0.707, 1.94, 7.687], [9.784, 4.369, 13.57], [5.08, 1.998, 7.755], [6.335, 0.681, 12.81], [9.242, 5.403, 22.988], [2.233, 2.757, 20.211], [7.07, 6.605, 18.493], [3.991, 2.816, 24.094], [7.491, 2.817, 24.096], [4.209, 10.299, 18.444], [5.74, 6.766, 24.469], [3.984, 9.381, 20.151], [2.365, 10.656, 20.845], [2.39, 8.028, 20.539], [3.459, 0.44, 14.778], [9.081, 1.946, 18.119], [0.487, 9.54, 22.712], [9.243, 3.961, 24.518], [3.99, 9.539, 22.709], [3.558, 5.992, 16.704], [10.176, 3.094, 19.602], [3.994, 6.817, 22.51], [4.064, 7.564, 18.75], [8.287, 3.377, 17.007], [7.485, 9.538, 22.711], [9.235, 10.652, 22.995], [7.488, 6.819, 22.51], [9.236, 1.517, 24.468], [2.065, 5.501, 20.935], [0.267, 7.294, 20.477], [5.738, 10.656, 22.998], [7.495, 4.289, 22.702], [2.24, 3.959, 24.512], [1.246, 4.3, 19.387], [7.356, 1.461, 19.094], [3.732, 4.017, 17.159], [8.85, 8.312, 20.172], [0.491, 6.82, 22.509], [5.743, 5.405, 22.987], [5.739, 1.52, 24.475], [0.487, 8.062, 24.098], [9.305, 5.884, 20.852], [3.989, 8.063, 24.098], [0.516, 8.622, 17.363], [9.235, 9.207, 24.523], [5.719, 5.442, 20.882], [0.763, 1.336, 20.331], [5.625, 10.733, 20.855], [7.345, 6.842, 20.404], [0.489, 2.816, 24.092], [2.238, 6.764, 24.465], [3.993, 4.288, 22.7], [2.239, 1.517, 24.465], [0.487, 1.568, 22.509], [5.744, 8.146, 20.625], [7.544, 10.131, 20.229], [7.485, 8.063, 24.099], [0.794, 6.312, 18.825], [1.801, 7.156, 17.05], [2.238, 10.651, 22.993], [5.366, 6.682, 17.417], [3.845, 6.398, 20.377], [7.002, 9.546, 18.448], [3.754, 4.787, 19.132], [2.635, 8.33, 15.58], [8.74, 0.478, 16.847], [3.996, 1.568, 22.511], [2.238, 9.206, 24.521], [5.886, 0.631, 17.694], [0.696, 1.533, 11.717], [7.486, 1.569, 22.512], [0.491, 4.289, 22.698], [5.736, 9.21, 24.527], [2.242, 5.403, 22.987], [9.239, 6.766, 24.467], [5.741, 3.963, 24.513], [0.417, 0.94, 18.447], [1.468, 10.66, 16.23], [4.741, 2.3, 14.163], [5.042, 9.225, 14.431], [9.35, 10.883, 20.831], [6.922, 3.405, 14.861], [1.492, 7.619, 13.841], [0.787, 6.313, 15.651], [3.324, 0.795, 11.591], [6.06, 0.661, 15.764], [0.944, 4.092, 15.117], [5.908, 8.072, 16.274], [0.143, 2.06, 15.42], [5.272, 9.128, 11.447], [3.127, 3.498, 15.35], [8.508, 8.14, 16.835], [4.709, 2.758, 20.38], [8.438, 1.425, 14.69], [1.685, 3.966, 17.499], [4.772, 2.384, 17.912]]}, "run_times": ["melt and quench of 2 cells with the learned potential PET-MAD, 64 runs (164 atoms): 3,180 to 7,196 s each on 4 vCPUs (AMD EPYC).", "r²SCAN relaxation in VASP, 128 runs (164 atoms): 1,221 to 12,076 s each on 16 vCPUs (AMD EPYC, Intel Xeon).", "HSE06 single point in VASP, 4 runs (164 atoms): 1,514 to 2,201 s each on 16 vCPUs (AMD EPYC)."]}